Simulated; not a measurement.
{"material": "MoAl₅ on AlGaSb₂(110)", "family": "metallic compounds on III–V and II–VI semiconductors", "design": {"semiconductor": "AlGaSb2", "face": "(110)", "contact": "MoAl5"}, "name": "MoAl₅ on AlGaSb₂(110)", "semiconductor": "AlGaSb2", "semiconductor_face": "(110)", "contact": "MoAl5", "contact_structure": "relaxed from COD 1522874", "contact_space_group": "P6_322", "spin": "none, so any magnetic order is left out", "terminating_element": null, "segregated_element": null, "method": "Periodic cells of alternating semiconductor and contact, each with two interfaces and its own orientation of the contact, which takes the strain. The learned potential PET-MAD chose each cell's endings and arrangement. Our DFT code then relaxed all but the semiconductor's middle in r²SCAN (PAW, 480 eV). A barrier joins r²SCAN's Fermi level to the bulk's HSE06 band edges through the electrostatic potential in that middle, with spin–orbit coupling in the valence edge. It and the interface energy are means of the cell's two interfaces. The interface energy is against the bulk semiconductor and the strained contact, whose strain energy is the learned potential's, at the chemical potentials given, which are in the middle of any range that is left free, and against the pure element for any added atoms. That with no reservoir has each cell at the potentials that favour it least, of those that the two crystals allow with the difference between the two mixed elements held as given. A relaxation has settled once its forces are under 0.12 eV/Å and the next step promises under 0.03 eV, or once they are under 0.35 eV/Å and two steps have gained under 0.03 eV.", "check_against_measurements": {"summary": "This method failed its comparison with measurements on such contacts. Against 47 published barriers of cleanly laid contacts on III–V crystals, nearly all pure metals and two on an antimony-covered face, it was 0.30 eV off (root mean square), and 0.19 eV too low on average. The difference between two contacts on one crystal was 0.22 eV off, which is worse than the 0.17 eV of predicting none, though the difference between two semiconductors under one metal did beat that. These compounds, the ordered alloys and interface energies are unchecked. So these values are this method's, and aren't known to be a real contact's.", "properties": {}}, "notes": ["with one cell, the barrier is that of the arrangement found, and another search could give a different one", "every interface is clean and at 0 K; the search lets the outer 3 to 4 Å of each crystal mix, which for a reactive metal can take up most or all of the contact, as that may be only 11 Å thick", "the search is short and can miss the lowest arrangement, and the barriers have no image lowering or band bending", "the k-mesh is shifted to leave out the zone's centre, so states at a band's very edge aren't sampled; a negative barrier means that the Fermi level lies in the band, and its size is rough", "VASP supplied the band edges' small steps from the k-mesh to the true extrema, and the spin–orbit shift", "the two mixed elements' chemical potentials differ as the energies of formation of AlSb and GaSb do, or as nearly as the contact allows", "AlGaSb₂ is an ordered crystal, which stands for the alloy with equal parts", "a parent compound's calculated gap is 0.2 to 0.4 eV too narrow, so this crystal's is probably narrower than the real alloy's"], "electron_barrier_eV": 0.3, "hole_barrier_eV": 0.55, "hse06_band_gap_eV": 0.85, "interface_energy_J_per_m2": 1.32, "interface_energy_with_no_reservoir_J_per_m2": 1.46, "values_are": "means over the cells", "cells_without_a_result": 0, "barrier_standard_error_eV": 0.14, "barrier_standard_error_is": "from the 0.14 eV by which such a contact's cells usually scatter", "chemical_potentials_against_the_elements_eV": {"Al": -0.2, "Ga": -0.12, "Sb": -0.34, "Mo": -0.62}, "cells": [{"contact_face": "(0001)", "contact_strains_percent": [3.3, 1.0], "area_angstrom2": 107.2, "formula": "Al143Ga24Mo20Sb52", "electron_barrier_eV": 0.3, "hole_barrier_eV": 0.55, "interface_energy_J_per_m2": 1.32, "k_mesh": [4, 2, 1], "largest_force_eV_per_angstrom": 0.082, "relaxation_settled": true, "thickest_mixed_layer_angstrom": 0.0, "contact_atoms": 135, "contact_atoms_over_3.6_angstrom_from_the_semiconductors": 107, "structure_from_the_learned_potential": {"lattice_angstrom": [[-8.716, 0.0, 0.0], [-4.358, -12.304, 0.0], [-5.784, -4.959, 48.362]], "species": ["Al", "Mo", "Al", "Al", "Mo", "Al", "Mo", "Al", "Mo", "Al", "Al", "Al", "Mo", "Al", "Al", "Al", "Al", "Al", "Al", "Al", "Al", "Al", "Al", "Al", "Al", "Al", "Al", "Al", "Al", "Al", "Al", "Al", "Al", "Al", "Sb", "Sb", "Sb", "Sb", "Sb", "Sb", "Ga", "Ga", "Sb", "Sb", "Ga", "Ga", "Sb", "Sb", "Al", "Al", "Al", "Al", "Sb", "Sb", "Sb", "Sb", "Ga", "Sb", "Sb", "Ga", "Ga", "Ga", "Sb", "Al", "Sb", "Al", "Sb", "Al", "Sb", "Al", "Ga", "Sb", "Ga", "Sb", "Ga", "Sb", "Ga", "Sb", "Sb", "Al", "Sb", "Al", "Sb", "Al", "Sb", "Al", "Ga", "Sb", "Ga", "Sb", "Ga", "Sb", "Ga", "Sb", "Sb", "Al", "Sb", "Al", "Sb", "Al", "Sb", "Al", "Ga", "Sb", "Ga", "Sb", "Ga", "Sb", "Ga", "Sb", "Sb", "Sb", "Al", "Al", "Sb", "Al", "Al", "Sb", "Ga", "Ga", "Sb", "Sb", "Ga", "Ga", "Sb", "Sb", "Sb", "Sb", "Sb", "Sb", "Al", "Al", "Al", "Al", "Al", "Al", "Al", "Al", "Al", "Al", "Al", "Al", "Al", "Al", "Al", "Al", "Al", "Al", "Al", "Al", "Mo", "Al", "Al", "Al", "Al", "Mo", "Al", "Mo", "Al", "Al", "Mo", "Al", "Mo", "Al", "Al", "Al", "Al", "Al", "Al", "Al", "Al", "Al", "Al", "Al", "Al", "Al", "Al", "Al", "Al", "Al", "Al", "Al", "Al", "Al", "Al", "Al", "Al", "Al", "Al", "Mo", "Mo", "Mo", "Mo", "Mo", "Al", "Al", "Al", "Al", "Al", "Al", "Al", "Al", "Al", "Al", "Al", "Al", "Al", "Al", "Al", "Al", "Al", "Al", "Al", "Al", "Al", "Al", "Al", "Al", "Al", "Mo", "Mo", "Mo", "Mo", "Mo", "Al", "Al", "Al", "Al", "Al", "Al", "Al", "Al", "Al", "Al", "Al", "Al", "Al", "Al", "Al"], "cartesian_positions_angstrom": [[-5.862, -4.068, -18.823], [-4.38, -6.509, -18.788], [-10.176, -11.469, -18.772], [-10.176, -6.49, -18.78], [-4.373, -1.593, -18.772], [-1.446, -1.575, -18.774], [-8.733, -4.058, -18.746], [-5.812, -8.958, -18.738], [-8.735, -8.958, -18.706], [-2.88, -4.076, -18.732], [-7.295, -11.47, -18.681], [-7.311, -1.578, -18.679], [-4.378, -11.429, -18.632], [-7.291, -6.489, -18.682], [-11.661, -8.955, -18.653], [-5.765, -2.383, -16.667], [-2.96, -2.351, -16.668], [-4.393, -4.835, -16.665], [-10.135, -9.851, -16.601], [-7.329, -9.812, -16.594], [-2.959, -7.217, -16.569], [-8.753, -2.557, -16.57], [-5.78, -7.254, -16.566], [-8.763, -7.276, -16.522], [-1.451, 0.005, -16.458], [-4.376, -9.856, -16.455], [-7.285, 0.005, -16.452], [-4.382, 0.026, -16.44], [-7.27, -4.838, -16.451], [-10.2, -4.841, -16.444], [-6.837, -3.12, -14.314], [-1.903, -3.117, -14.312], [-6.263, -9.405, -14.24], [-11.155, -9.38, -14.238], [-4.363, -1.683, -14.176], [-8.715, -1.106, -14.142], [-4.36, -7.458, -14.119], [-8.702, -8.096, -13.988], [-6.629, -4.581, -12.061], [-2.08, -4.582, -12.057], [-8.711, -6.252, -12.02], [-4.356, -0.011, -12.012], [-10.905, -10.78, -11.97], [-6.517, -10.788, -11.965], [-4.355, -5.95, -11.937], [-4.35, -12.242, -11.719], [-4.356, -7.639, -9.848], [-4.358, -1.552, -9.832], [-2.18, -3.094, -9.825], [-10.89, -9.19, -9.816], [-6.533, -3.097, -9.826], [-6.54, -9.19, -9.815], [-8.715, -7.669, -9.774], [-8.713, -1.589, -9.697], [-10.892, -10.75, -7.647], [-6.537, -10.75, -7.646], [-4.357, 0.002, -7.635], [-6.524, -4.614, -7.635], [-2.188, -4.614, -7.636], [-4.357, -6.159, -7.623], [-8.715, -6.127, -7.603], [-4.357, -12.272, -7.585], [-8.716, -7.684, -5.448], [-10.896, -9.228, -5.448], [-4.358, -7.684, -5.448], [-6.537, -9.228, -5.448], [-4.358, -1.532, -5.448], [-6.537, -3.076, -5.448], [-8.716, -1.532, -5.448], [-2.179, -3.076, -5.448], [-8.716, -6.152, -3.269], [-10.896, -10.772, -3.269], [-4.358, -6.152, -3.269], [-6.537, -10.772, -3.269], [-4.358, 0.0, -3.269], [-6.537, -4.62, -3.269], [0.0, 0.0, -3.269], [-2.179, -4.62, -3.269], [-8.716, -7.684, -1.09], [-10.896, -9.228, -1.09], [-4.358, -7.684, -1.09], [-6.537, -9.228, -1.09], [-4.358, -1.532, -1.09], [-6.537, -3.076, -1.09], [-8.716, -1.532, -1.09], [-2.179, -3.076, -1.09], [-8.716, -6.152, 1.09], [-10.896, -10.772, 1.09], [-4.358, -6.152, 1.09], [-6.537, -10.772, 1.09], [-4.358, 0.0, 1.09], [-6.537, -4.62, 1.09], [0.0, 0.0, 1.09], [-2.179, -4.62, 1.09], [-8.716, -7.684, 3.269], [-10.896, -9.228, 3.269], [-4.358, -7.684, 3.269], [-6.537, -9.228, 3.269], [-4.358, -1.532, 3.269], [-6.537, -3.076, 3.269], [-8.716, -1.532, 3.269], [-2.179, -3.076, 3.269], [-8.716, -6.152, 5.448], [-10.896, -10.772, 5.448], [-4.358, -6.152, 5.448], [-6.537, -10.772, 5.448], [-4.358, 0.0, 5.448], [-6.537, -4.62, 5.448], [0.0, 0.0, 5.448], [-2.179, -4.62, 5.448], [-8.717, -1.619, 7.544], [-8.717, -7.696, 7.608], [-10.895, -9.216, 7.621], [-6.54, -9.217, 7.622], [-4.358, -1.559, 7.647], [-6.527, -3.113, 7.642], [-2.19, -3.114, 7.642], [-4.359, -7.657, 7.659], [-4.362, -12.254, 9.545], [-4.359, -5.968, 9.745], [-10.912, -10.802, 9.782], [-6.52, -10.796, 9.791], [-4.357, -0.025, 9.83], [-8.717, -6.276, 9.851], [-6.632, -4.603, 9.875], [-2.084, -4.603, 9.876], [-8.718, -8.128, 11.81], [-4.35, -7.462, 11.931], [-8.718, -1.128, 11.962], [-4.356, -1.701, 11.99], [-11.17, -9.413, 12.055], [-6.256, -9.398, 12.063], [-6.815, -3.133, 12.124], [-1.884, -3.139, 12.13], [-7.234, -4.865, 14.258], [-4.341, -0.004, 14.258], [-10.159, -4.859, 14.27], [-7.273, -0.025, 14.277], [-4.353, -9.891, 14.268], [-1.443, -0.016, 14.281], [-8.679, -7.301, 14.337], [-2.94, -7.288, 14.382], [-8.676, -2.58, 14.392], [-5.763, -7.254, 14.388], [-10.112, -9.841, 14.408], [-7.315, -9.874, 14.412], [-4.327, -4.872, 14.476], [-2.959, -2.416, 14.482], [-5.758, -2.387, 14.489], [-5.779, -8.988, 16.469], [-4.343, -11.46, 16.452], [-1.413, -1.611, 16.496], [-10.148, -6.519, 16.496], [-10.145, -11.503, 16.493], [-5.838, -4.109, 16.548], [-8.704, -8.988, 16.524], [-11.632, -8.99, 16.55], [-8.707, -4.086, 16.57], [-7.277, -1.607, 16.588], [-7.263, -6.522, 16.588], [-4.345, -1.624, 16.592], [-7.263, -11.501, 16.583], [-4.341, -6.538, 16.606], [-2.862, -4.1, 16.637], [-8.739, -0.773, 18.717], [-8.746, -10.635, 18.71], [-4.39, -8.183, 18.727], [-8.742, -5.717, 18.736], [-4.392, -3.272, 18.749], [-11.608, -10.689, 18.693], [-7.244, -8.234, 18.714], [-2.888, -5.782, 18.753], [-7.253, -3.305, 18.745], [-2.889, -0.858, 18.741], [-5.761, -0.798, 18.742], [-5.758, -10.636, 18.697], [-10.119, -8.178, 18.712], [-5.766, -5.722, 18.756], [-1.388, -3.245, 18.746], [-7.253, -1.617, 20.918], [-7.245, -11.458, 20.901], [-11.601, -9.004, 20.896], [-7.25, -6.548, 20.918], [-2.887, -4.08, 20.921], [-4.346, -11.455, 20.895], [-8.706, -9.002, 20.9], [-4.348, -6.546, 20.924], [-8.705, -4.084, 20.925], [-4.35, -1.621, 20.919], [-10.155, -11.466, 20.893], [-5.799, -9.009, 20.893], [-10.155, -6.549, 20.902], [-5.8, -4.084, 20.92], [-1.436, -1.622, 20.902], [-1.402, 0.012, 23.08], [-10.12, -9.832, 23.078], [-5.763, -7.372, 23.088], [-10.123, -4.91, 23.095], [-5.764, -2.446, 23.098], [-11.614, -12.241, 23.084], [-7.255, -9.78, 23.08], [-2.896, -7.32, 23.09], [-7.254, -4.855, 23.099], [-2.895, -2.394, 23.096], [-4.382, 0.008, 23.086], [-4.382, -9.837, 23.081], [-8.745, -7.377, 23.088], [-4.386, -4.912, 23.103], [-8.745, -2.452, 23.1], [-7.264, -1.623, 25.278], [-7.255, -11.473, 25.255], [-11.62, -9.006, 25.257], [-7.254, -6.54, 25.26], [-2.902, -4.076, 25.274], [-10.157, -11.472, 25.249], [-5.8, -9.009, 25.251], [-10.156, -6.543, 25.259], [-5.8, -4.071, 25.282], [-1.442, -1.619, 25.271], [-4.349, -11.472, 25.275], [-8.704, -9.008, 25.266], [-4.351, -6.544, 25.284], [-8.707, -4.084, 25.288], [-4.347, -1.626, 25.288], [-8.75, -0.803, 27.464], [-8.742, -10.652, 27.422], [-4.405, -8.174, 27.435], [-8.746, -5.726, 27.438], [-4.391, -3.26, 27.483], [-11.609, -10.71, 27.424], [-7.244, -8.232, 27.434], [-2.892, -5.785, 27.44], [-7.248, -3.31, 27.485], [-2.896, -0.856, 27.464], [-5.759, -0.803, 27.452], [-5.764, -10.639, 27.442], [-10.115, -8.194, 27.431], [-5.769, -5.694, 27.461], [-1.403, -3.252, 27.466]]}, "structure_relaxed_in_r2scan": {"lattice_angstrom": [[-8.716, 0.0, 0.0], [-4.358, -12.304, 0.0], [-5.782, -5.005, 48.405]], "species": ["Al", "Mo", "Al", "Al", "Mo", "Al", "Mo", "Al", "Mo", "Al", "Al", "Al", "Mo", "Al", "Al", "Al", "Al", "Al", "Al", "Al", "Al", "Al", "Al", "Al", "Al", "Al", "Al", "Al", "Al", "Al", "Al", "Al", "Al", "Al", "Sb", "Sb", "Sb", "Sb", "Sb", "Sb", "Ga", "Ga", "Sb", "Sb", "Ga", "Ga", "Sb", "Sb", "Al", "Al", "Al", "Al", "Sb", "Sb", "Sb", "Sb", "Ga", "Sb", "Sb", "Ga", "Ga", "Ga", "Sb", "Al", "Sb", "Al", "Sb", "Al", "Sb", "Al", "Ga", "Sb", "Ga", "Sb", "Ga", "Sb", "Ga", "Sb", "Sb", "Al", "Sb", "Al", "Sb", "Al", "Sb", "Al", "Ga", "Sb", "Ga", "Sb", "Ga", "Sb", "Ga", "Sb", "Sb", "Al", "Sb", "Al", "Sb", "Al", "Sb", "Al", "Ga", "Sb", "Ga", "Sb", "Ga", "Sb", "Ga", "Sb", "Sb", "Sb", "Al", "Al", "Sb", "Al", "Al", "Sb", "Ga", "Ga", "Sb", "Sb", "Ga", "Ga", "Sb", "Sb", "Sb", "Sb", "Sb", "Sb", "Al", "Al", "Al", "Al", "Al", "Al", "Al", "Al", "Al", "Al", "Al", "Al", "Al", "Al", "Al", "Al", "Al", "Al", "Al", "Al", "Mo", "Al", "Al", "Al", "Al", "Mo", "Al", "Mo", "Al", "Al", "Mo", "Al", "Mo", "Al", "Al", "Al", "Al", "Al", "Al", "Al", "Al", "Al", "Al", "Al", "Al", "Al", "Al", "Al", "Al", "Al", "Al", "Al", "Al", "Al", "Al", "Al", "Al", "Al", "Al", "Mo", "Mo", "Mo", "Mo", "Mo", "Al", "Al", "Al", "Al", "Al", "Al", "Al", "Al", "Al", "Al", "Al", "Al", "Al", "Al", "Al", "Al", "Al", "Al", "Al", "Al", "Al", "Al", "Al", "Al", "Al", "Mo", "Mo", "Mo", "Mo", "Mo", "Al", "Al", "Al", "Al", "Al", "Al", "Al", "Al", "Al", "Al", "Al", "Al", "Al", "Al", "Al"], "cartesian_positions_angstrom": [[-5.846, -4.011, -18.842], [-4.386, -6.448, -18.841], [-10.169, -11.417, -18.791], [-10.184, -6.432, -18.82], [-4.372, -1.528, -18.821], [-1.447, -1.514, -18.777], [-8.732, -3.974, -18.757], [-5.788, -8.882, -18.767], [-8.73, -8.88, -18.761], [-2.904, -4.017, -18.766], [-7.293, -11.412, -18.699], [-7.312, -1.522, -18.684], [-4.369, -11.374, -18.626], [-7.28, -6.432, -18.731], [-11.685, -8.88, -18.69], [-5.756, -2.337, -16.676], [-2.955, -2.31, -16.689], [-4.388, -4.817, -16.675], [-10.142, -9.732, -16.652], [-7.313, -9.68, -16.65], [-2.967, -7.19, -16.604], [-8.758, -2.482, -16.54], [-5.78, -7.208, -16.596], [-8.754, -7.206, -16.552], [-1.479, 0.133, -16.421], [-4.365, -9.772, -16.442], [-7.262, 0.109, -16.418], [-4.378, 0.049, -16.477], [-7.279, -4.758, -16.493], [-10.205, -4.763, -16.491], [-6.839, -3.098, -14.301], [-1.884, -3.094, -14.307], [-6.213, -9.568, -14.266], [-11.204, -9.521, -14.249], [-4.355, -1.709, -14.147], [-8.703, -1.089, -14.094], [-4.359, -7.57, -14.11], [-8.701, -8.228, -14.055], [-6.628, -4.626, -12.083], [-2.088, -4.622, -12.084], [-8.718, -6.312, -12.079], [-4.36, -0.055, -11.976], [-10.895, -10.818, -11.936], [-6.54, -10.821, -11.929], [-4.359, -6.0, -11.955], [-4.359, -12.248, -11.674], [-4.355, -7.654, -9.841], [-4.358, -1.6, -9.814], [-2.173, -3.142, -9.838], [-10.884, -9.205, -9.805], [-6.54, -3.146, -9.836], [-6.545, -9.203, -9.803], [-8.715, -7.671, -9.788], [-8.713, -1.624, -9.692], [-10.894, -10.772, -7.637], [-6.539, -10.773, -7.636], [-4.358, -0.018, -7.646], [-6.527, -4.639, -7.626], [-2.187, -4.637, -7.628], [-4.356, -6.173, -7.628], [-8.716, -6.145, -7.614], [-4.358, -12.295, -7.598], [-8.716, -7.684, -5.448], [-10.896, -9.228, -5.448], [-4.358, -7.684, -5.448], [-6.537, -9.228, -5.448], [-4.358, -1.532, -5.448], [-6.537, -3.076, -5.448], [-8.716, -1.532, -5.448], [-2.179, -3.076, -5.448], [-8.716, -6.152, -3.269], [-10.896, -10.772, -3.269], [-4.358, -6.152, -3.269], [-6.537, -10.772, -3.269], [-4.358, 0.0, -3.269], [-6.537, -4.62, -3.269], [0.0, 0.0, -3.269], [-2.179, -4.62, -3.269], [-8.716, -7.684, -1.09], [-10.896, -9.228, -1.09], [-4.358, -7.684, -1.09], [-6.537, -9.228, -1.09], [-4.358, -1.532, -1.09], [-6.537, -3.076, -1.09], [-8.716, -1.532, -1.09], [-2.179, -3.076, -1.09], [-8.716, -6.152, 1.09], [-10.896, -10.772, 1.09], [-4.358, -6.152, 1.09], [-6.537, -10.772, 1.09], [-4.358, 0.0, 1.09], [-6.537, -4.62, 1.09], [0.0, 0.0, 1.09], [-2.179, -4.62, 1.09], [-8.716, -7.684, 3.269], [-10.896, -9.228, 3.269], [-4.358, -7.684, 3.269], [-6.537, -9.228, 3.269], [-4.358, -1.532, 3.269], [-6.537, -3.076, 3.269], [-8.716, -1.532, 3.269], [-2.179, -3.076, 3.269], [-8.716, -6.152, 5.448], [-10.896, -10.772, 5.448], [-4.358, -6.152, 5.448], [-6.537, -10.772, 5.448], [-4.358, 0.0, 5.448], [-6.537, -4.62, 5.448], [0.0, 0.0, 5.448], [-2.179, -4.62, 5.448], [-8.714, -1.635, 7.526], [-8.714, -7.682, 7.611], [-10.886, -9.21, 7.617], [-6.544, -9.21, 7.616], [-4.355, -1.587, 7.619], [-6.53, -3.138, 7.66], [-2.18, -3.139, 7.659], [-4.357, -7.659, 7.646], [-4.349, -12.255, 9.498], [-4.348, -6.011, 9.758], [-10.89, -10.824, 9.749], [-6.531, -10.831, 9.744], [-4.355, -0.061, 9.791], [-8.704, -6.319, 9.897], [-6.615, -4.634, 9.892], [-2.082, -4.639, 9.888], [-8.712, -8.248, 11.854], [-4.356, -7.582, 11.907], [-8.727, -1.116, 11.904], [-4.355, -1.734, 11.949], [-11.208, -9.556, 12.076], [-6.207, -9.552, 12.06], [-6.825, -3.118, 12.113], [-1.872, -3.127, 12.109], [-7.228, -4.818, 14.292], [-4.344, -0.01, 14.276], [-10.154, -4.812, 14.286], [-7.248, 0.064, 14.234], [-4.368, -9.831, 14.24], [-1.455, 0.047, 14.22], [-8.688, -7.265, 14.356], [-2.935, -7.266, 14.394], [-8.675, -2.535, 14.346], [-5.744, -7.239, 14.404], [-10.128, -9.745, 14.452], [-7.307, -9.799, 14.443], [-4.324, -4.874, 14.47], [-2.963, -2.397, 14.48], [-5.761, -2.37, 14.494], [-5.757, -8.944, 16.484], [-4.356, -11.438, 16.425], [-1.411, -1.587, 16.488], [-10.157, -6.493, 16.529], [-10.145, -11.478, 16.498], [-5.815, -4.085, 16.567], [-8.707, -8.944, 16.556], [-11.652, -8.943, 16.567], [-8.703, -4.037, 16.56], [-7.275, -1.579, 16.582], [-7.252, -6.499, 16.617], [-4.346, -1.591, 16.62], [-7.269, -11.482, 16.589], [-4.33, -6.51, 16.639], [-2.873, -4.076, 16.641], [-8.733, -0.759, 18.719], [-8.751, -10.625, 18.714], [-4.379, -8.156, 18.751], [-8.739, -5.704, 18.746], [-4.385, -3.255, 18.756], [-11.605, -10.666, 18.698], [-7.238, -8.218, 18.725], [-2.885, -5.745, 18.773], [-7.246, -3.284, 18.745], [-2.889, -0.842, 18.75], [-5.763, -0.778, 18.754], [-5.761, -10.616, 18.702], [-10.131, -8.151, 18.724], [-5.768, -5.698, 18.779], [-1.396, -3.221, 18.745], [-7.245, -1.6, 20.931], [-7.238, -11.435, 20.912], [-11.592, -8.988, 20.914], [-7.248, -6.525, 20.931], [-2.884, -4.051, 20.925], [-4.343, -11.434, 20.894], [-8.708, -8.983, 20.904], [-4.345, -6.521, 20.938], [-8.706, -4.06, 20.924], [-4.347, -1.597, 20.928], [-10.152, -11.443, 20.908], [-5.797, -8.983, 20.909], [-10.16, -6.529, 20.92], [-5.804, -4.054, 20.937], [-1.432, -1.596, 20.916], [-1.404, 0.042, 23.084], [-10.127, -9.803, 23.089], [-5.766, -7.343, 23.101], [-10.134, -4.879, 23.102], [-5.769, -2.417, 23.112], [-11.609, -12.224, 23.091], [-7.245, -9.758, 23.092], [-2.895, -7.303, 23.102], [-7.251, -4.838, 23.11], [-2.891, -2.374, 23.108], [-4.365, 0.043, 23.096], [-4.366, -9.802, 23.093], [-8.73, -7.34, 23.098], [-4.368, -4.875, 23.117], [-8.731, -2.419, 23.107], [-7.267, -1.612, 25.285], [-7.245, -11.455, 25.264], [-11.62, -8.983, 25.278], [-7.252, -6.525, 25.274], [-2.902, -4.058, 25.288], [-10.153, -11.453, 25.26], [-5.795, -8.988, 25.276], [-10.154, -6.527, 25.278], [-5.795, -4.061, 25.308], [-1.437, -1.604, 25.291], [-4.346, -11.455, 25.274], [-8.698, -8.98, 25.27], [-4.352, -6.521, 25.293], [-8.709, -4.067, 25.289], [-4.342, -1.603, 25.294], [-8.73, -0.782, 27.472], [-8.733, -10.634, 27.421], [-4.388, -8.154, 27.459], [-8.737, -5.71, 27.45], [-4.381, -3.244, 27.499], [-11.616, -10.681, 27.428], [-7.252, -8.217, 27.459], [-2.897, -5.774, 27.457], [-7.255, -3.297, 27.502], [-2.904, -0.847, 27.476], [-5.762, -0.787, 27.45], [-5.76, -10.636, 27.457], [-10.116, -8.191, 27.448], [-5.765, -5.689, 27.489], [-1.392, -3.253, 27.485]]}}], "notes_on_the_results": {"notes": ["the search could add or remove atoms at the chemical potentials given, as if from a reservoir, and the interface energy includes what that gained; had the two crystals been their only source, with pure elements left over or the alloy's proportions shifted, the same cells would give 1.46 J/m², or less if those elements reacted in turn"]}, "run_times": ["structure search with the learned potential PET-MAD (239 atoms): 1,266 s on 16 vCPUs (AMD EPYC).", "r²SCAN relaxation in our DFT code (239 atoms): 259 s on 60 vCPUs (AMD EPYC).", "r²SCAN single point in our DFT code (239 atoms): 487 s on 60 vCPUs (AMD EPYC)."]}